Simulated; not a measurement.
{"formula": "Bi2Te3", "space_group": "R-3m", "property": "a dopant's or impurity's charge states, levels and formation energy", "of": {"defect": "P on Bi's site"}, "series": ["Guests on Bi's site in Bi2Te3 (R-3m)", "P on Bi's site in different crystals"], "results": {"r²SCAN+rVV10": {"method": {"name": "r²SCAN+rVV10 supercell at one k-point, searched from several starting structures in PBEsol, corrected for its size, and set against HSE06's band edges, with the energies of the states that are stable or nearly so from a larger supercell of 95 atoms at four k-points", "program": "VASP 6.6.1 for the supercells and the alignment of the band edges, and our DFT code for the host's permittivities, gap in HSE06 and competing phases, with our own scripts for the search, the relaxations and the size correction", "known_error": "As it's run here, against 16 measured levels of s and p elements on a site (12 in Si or Ge), this method was 0.09 eV off on average, or 7% of the gap (34% at worst), where guessing mid-gap is 31% off. That passed our mark. It gave no value for 2 more. For impurities of all sorts it missed our pass mark in Ge, since it lacked over a fifth of the levels and it often mistook the change from one guest to another: 29 levels were 24% of the gap off on average, and mostly too high. The tests of the method as it's run here weren't blind: the calculation, and our rules for which values count, were refined after results on those cases had been seen, though nothing was fitted to them. Formation energies were checked only for 8 interstitial 3d metals in Si, and were 0.43 eV (16%) from measured ones on average, and mostly too low.", "formation_energies": "They are VASP's, all lowered by 0.01 eV, which is our DFT code's difference from it on single points at a charge of 0, each with its own elements. That is because VASP's PAW files here are lighter."}, "values": {"host_band_gap_in_HSE06_eV": 0.84, "stable_charges": [0], "transition_levels": [], "formation_energy_with_fermi_level_at_valence_band_top_eV": {"0": 0.66, "-1": 1.75, "-2": 2.8}, "formation_energy_with_fermi_level_in_mid_gap_eV": 0.66, "growth_for_these_energies": {"favours_the_defect": "most", "chemical_potentials_from_elements_at_0_K_eV": {"P": 0.0, "Bi": -0.67}, "in_equilibrium_with": ["elemental P", "elemental Te"]}}, "bader_charges": {"method": "Bader's partition of r²SCAN+rVV10's density in our DFT code, on VASP's structures and spins, in units of e. They are usually much smaller than formal charges.", "by_the_cell's_charge": {"0": {"guest": -0.05, "atom_that_it_replaces": 0.74, "nearest_neighbours": [{"element": "Te", "count": 3, "mean_charge": -0.19, "in_the_perfect_crystal": -0.42}]}}}, "second_code": {"method": "Our DFT code repeated the stable states in r²SCAN+rVV10 as single points on VASP's structures and spins, with its own PAW files and its own energies of the elements. It then searched each for a lower electronic state, with the spin free and the atoms held. The structures, the band edges, any change in a larger supercell and any hydrogen-like estimate are taken from the first calculation, so those aren't checked.", "formation_energy_from_the_elements_in_mid_gap": {"VASP_eV": 1.35, "dft_eV": 1.34, "difference_as_percent": -0.9}, "search_by_charge": {"0": "It found no state more than 0.05 eV lower."}}}, "HSE06": {"method": {"name": "HSE06 supercell at one k-point, with the atoms relaxed from where r²SCAN+rVV10 left them after a search in PBEsol, and corrected for its size, with r²SCAN+rVV10's changes of energy in a larger supercell of 95 atoms at four k-points", "program": "Our DFT code, after the semilocal runs in VASP 6.6.1, with our own scripts for the search, the relaxations and the size correction", "known_error": "As it's run here, against 18 measured levels of s and p elements on a site (13 in Si or Ge), this method was 0.08 eV off on average, or 9% of the gap (36% at worst), and mostly too high, where guessing mid-gap is 32% off. That passed our mark. For impurities of all sorts it missed our pass mark in Ge, since it lacked over a fifth of the levels and it often mistook the change from one guest to another: 30 levels were 24% of the gap off on average, and mostly too high. The tests of the method as it's run here weren't blind: the calculation, and our rules for which values count, were refined after results on those cases had been seen, though nothing was fitted to them."}, "values": {"host_band_gap_eV": 0.86, "stable_charges": [0], "transition_levels": []}}, "DD-RSH-CAM": {"method": {"name": "DD-RSH-CAM supercell at one k-point, with the atoms relaxed from where r²SCAN+rVV10 left them after a search in PBEsol, and corrected for its size, with r²SCAN+rVV10's changes of energy in a larger supercell of 95 atoms at four k-points", "program": "Our DFT code, after the semilocal runs in VASP 6.6.1, with our own scripts for the search, the relaxations and the size correction", "known_error": "As it's run here, against 16 measured levels of s and p elements on a site (13 in Si or Ge), this method was 0.10 eV off on average, or 10% of the gap (42% at worst), and mostly too high, where guessing mid-gap is 31% off. That passed our mark. It gave no value for 2 more. For impurities of all sorts it missed our pass mark in Ge, since it lacked over a fifth of the levels and it often mistook the change from one guest to another: 30 levels were 23% of the gap off on average, and mostly too high. The tests of the method as it's run here weren't blind: the calculation, and our rules for which values count, were refined after results on those cases had been seen, though nothing was fitted to them."}, "values": {"host_band_gap_eV": 0.7, "stable_charges": [0], "transition_levels": []}}}, "agreement": "The functionals r²SCAN+rVV10, HSE06 and DD-RSH-CAM agree that this defect stays neutral, with no donor or acceptor level. These results aren't independent: the hybrids start from r²SCAN+rVV10's structures and spins, or from each other's, and try no other charge, and r²SCAN+rVV10 takes HSE06's band edges.", "formation_energy_from_the_elements_in_mid_gap": {"about": "The guest comes from its element at 0 K, and any atom that it replaces returns to its own, so no compound limits their chemical potentials. The Fermi level is in the middle of HSE06's gap, and each method has its own lowest charge there. The elements have r²SCAN's structures and magnetic orders in each method, but for weak moments and moves worth under 0.05 eV, and any change that r²SCAN found in a larger supercell is added in each. Unless it's noted otherwise, the r²SCAN and rev-vdW-DF2 values are VASP's, shifted by our DFT code's difference from it on single points in r²SCAN. The HSE06 value comes from the same code and supercells as its levels, with no dispersion forces. The rev-vdW-DF2 value comes from single points in VASP on r²SCAN's structures and spins, at each charge within 0.5 eV of the lowest in r²SCAN. HSE06's and rev-vdW-DF2's formation energies haven't been checked against measurements.", "r²SCAN+rVV10": {"program": "VASP, shifted towards our DFT code", "charge": 0, "energy_eV": 1.34}, "HSE06": {"program": "our DFT code", "charge": 0, "energy_eV": 1.31, "by_charge_with_fermi_level_at_valence_band_top_eV": {"0": 1.31}}, "rev-vdW-DF2": {"program": "VASP, shifted towards our DFT code", "charge": 0, "energy_eV": 1.15}, "agreement": {"on_the_sign": "they agree", "spread_eV": 0.19, "spread_as_percent_of_the_mean_size": 15}}, "explaining_quantities": {"about": "These are for the first supercell, and the charges that came out stable, except those whose energy is only an estimate. Each functional relaxes from the last one's structure, and stops once it's predicted to gain under 8 meV more (16 in r²SCAN, after its first step), so distances may be a few hundredths of an Å off its own minimum, or still the last one's. One k-point can split bonds that should be equal, by as much as 6% for a soft centre in a narrow gap, and so a splitting of that size doesn't show a real distortion. A guest's move off its site may be false too. Orbitals are Kohn–Sham ones at the supercell's one k-point, which misses the band edges, and count from that functional's own valence-band top with no correction for the cell's charge, so they aren't transition levels. The nearest atoms needn't all be bonded.", "host_band_edges_on_r²SCAN+rVV10's_structure_with_the_mean_potentials_aligned": {"r²SCAN+rVV10": {"valence_band_top_eV": 0.0, "conduction_band_bottom_eV": 0.66}, "HSE06": {"valence_band_top_eV": -0.18, "conduction_band_bottom_eV": 0.66}}, "host_static_permittivity_in_r²SCAN_principal_values": [23.5, 102.9, 102.9], "r²SCAN+rVV10": {"moments_and_shares": "within VASP's atomic spheres", "nearest_atoms_of_the_replaced_atom_Å": {"Te": [3.05, 3.08, 3.11, 3.25, 3.27, 3.28]}, "by_charge": {"0": {"nearest_atoms_Å": {"Te": [2.59, 2.63, 2.66, 3.38, 3.41, 3.44]}, "guest_off_its_site_Å": 0.29, "largest_move_of_a_host_atom_Å": 0.32, "the_cell's_moment_μB": 0, "highest_filled_orbital": {"eV": -0.31, "percent_on_the_guest": 1}, "lowest_empty_orbital": {"eV": 1.07, "percent_on_the_guest": 5}}}}, "HSE06": {"moments_and_shares": "Hirshfeld's and Voronoi's, in our DFT code", "nearest_atoms_of_the_replaced_atom_Å": {"Te": [3.05, 3.07, 3.09, 3.25, 3.27, 3.27]}, "by_charge": {"0": {"nearest_atoms_Å": {"Te": [2.57, 2.6, 2.63, 3.4, 3.42, 3.44]}, "guest_off_its_site_Å": 0.28, "largest_move_of_a_host_atom_Å": 0.34, "the_cell's_moment_μB": 0, "highest_filled_orbital": {"eV": -0.3, "percent_on_the_guest": 2}, "lowest_empty_orbital": {"eV": 1.36, "percent_on_the_guest": 4}}}}, "DD-RSH-CAM": {"moments_and_shares": "Hirshfeld's and Voronoi's, in our DFT code", "nearest_atoms_of_the_replaced_atom_Å": {"Te": [3.05, 3.08, 3.11, 3.25, 3.27, 3.28]}, "by_charge": {"0": {"nearest_atoms_Å": {"Te": [2.57, 2.61, 2.64, 3.39, 3.42, 3.45]}, "guest_off_its_site_Å": 0.29, "largest_move_of_a_host_atom_Å": 0.34, "the_cell's_moment_μB": 0, "highest_filled_orbital": {"eV": -0.33, "percent_on_the_guest": 2}, "lowest_empty_orbital": {"eV": 1.17, "percent_on_the_guest": 5}}}}}, "structure": {"host": {"relaxed_in": "r²SCAN+rVV10", "relaxed_by": "our DFT code", "cell": {"a": 4.395, "c": 31.38}, "sites": [["Bi", "6c", 0, 0, 0.3984], ["Te", "3a", 0, 0, 0], ["Te", "6c", 0, 0, 0.2137]], "starting_structure": "a measured one from the Crystallography Open Database"}, "defect_in_r²SCAN+rVV10": {"supercell_vectors_Å": [[-10.987, 3.806, 0.0], [-2.197, 6.344, -10.46], [-2.197, -8.881, -10.46]], "the_16_nearest_atoms_from_the_guest_by_charge_Å": {"0": [["Te", 0.0, 2.2, 1.35], ["Te", 1.93, -1.17, 1.34], ["Te", -1.98, -1.19, 1.32], ["Te", -2.13, 1.2, -2.34], ["Te", 2.16, 1.24, -2.33], ["Te", 0.01, -2.5, -2.36], ["Bi", -2.22, 3.71, -0.34], ["Bi", 2.23, 3.73, -0.36], ["Bi", 4.35, 0.01, -0.34], ["Bi", -4.36, 0.0, -0.34], ["Bi", -2.13, -3.83, -0.37], ["Bi", 2.16, -3.83, -0.35], ["Te", 0.02, -2.51, 4.34], ["Te", -2.19, 1.29, 4.34], ["Te", 2.24, 1.3, 4.36], ["Bi", 0.01, 2.54, -4.39]]}}}, "notes": {"on all the methods": ["Charges from +2 to −2 were calculated, in a supercell of 50 atoms whose images lie 11.6 Å apart. There, at one mean-value k-point, away from Γ, VASP relaxed 59 defect structures with PBEsol, and then, with r²SCAN+rVV10, the best at each charge that the defect held. A relaxation stops, often at its first step in the second functional, once it is predicted to gain under 4 meV more in the first or 8 meV in the second (16 after its first step), and that gain is counted. One that runs out of steps may have up to 50 meV left. The size correction (after Kumagai and Oba) uses a static permittivity of 23 to 103 by axis. Of the structures in PBEsol, 20 began from random distortions, at charges of 0, −1 and −2. Where PBEsol left other forms near the best there, the lowest few were relaxed in r²SCAN+rVV10 too. Last, five in PBEsol began from the best structure of a nearby charge. That stage found no clearly lower state that is counted.", "An electron that might trap itself beside it wasn't sought.", "Only the nearest neighbours are listed, so longer bonds may be left out.", "Every value leaves out spin–orbit coupling, which in r²SCAN+rVV10 narrows the host's gap by 0.60 eV (88%).", "The host was relaxed with its symmetry kept. On a coarser k-mesh that both codes took, VASP's gap with the supercell's PAW files differs from our DFT code's in HSE06 by −0.060 eV (−7.1%), and in DD-RSH-CAM by −0.023 eV (−3.4%). The conduction-band bottom is set by our DFT code's gap, so depths below it from VASP's cells would change by as much against VASP's own.", "DD-RSH-CAM's share of exact exchange comes from the electronic permittivity in r²SCAN, and wasn't made self-consistent. Fitted to the screening in the random-phase approximation on r²SCAN's bands, its inverse range is 1.16 Å⁻¹.", "Spin–orbit coupling closes the host's gap in r²SCAN, or nearly does, and may invert its bands, so that gap's change may understate how far the edges move.", "The search can still miss a lower structure. In 91 settled defects of a random sample, twelve further random starting structures at each charge that they held lowered the least energy at some Fermi level by over 0.1 eV in 11, in r²SCAN's first supercell. The median of those falls was 0.4 eV (17% of the gap), and the largest 1.9 eV. Counting unstable charges too, 27 of 424 states fell by over 0.1 eV. This record's values include no such further random structures.", "To scale any error here, 0.1 eV is 12% of this crystal's gap in HSE06. The tests and other runs of ours that the methods' notes cite mostly used earlier builds of the programs."], "on r²SCAN+rVV10": ["Aligned by the mean electrostatic potential, HSE06's valence-band top lies 0.18 eV below r²SCAN+rVV10's, and its conduction-band bottom level with r²SCAN+rVV10's, whose gap is 0.66 eV with the supercell's settings. Unless it is said below, a deep level stays put while those edges move, so its depth changes by that edge's shift.", "With r²SCAN+rVV10, VASP also relaxed the states that are stable or nearly so in a larger supercell, of 95 atoms whose images lie 15.2 Å apart, and corrected them likewise. That changed their energies by −0.11 eV at 0 and −0.11 eV at −1. In that cell they and the perfect crystal were last relaxed with four k-points in place of one, which by itself changed their energies by up to 0.08 eV. The results include those changes, while the structures are the first cell's. Any other charge takes the change of the nearest one that was repeated. Counting from the valence-band top, the first cell alone gave no level in the gap. A still larger cell might move the formation energy by up to as much again, either way.", "The defect is neutral at every Fermi level, with no level in the gap. No negative state was found to be stable in the gap (though the crossing (0/−1) lies only 0.24 eV inside the conduction band).", "At a charge of 0, it has 6 Te at 2.59 to 3.44 Å, where Bi had 6 Te at 3.06 to 3.26 Å, and lies 0.3 Å off the site.", "At a charge of −2 it or the atoms near it can rearrange, but the best such structure that was found misses being stable by 0.45 eV where it comes nearest: it has 4 Te at 2.53 to 3.46 Å, where Bi had 6 Te at 3.06 to 3.26 Å (of which 2 Te are now 3.44 to 3.47 Å away), and lies 0.4 Å off the site.", "With the Fermi level at the valence-band top, the formation energy is 1.86 eV at a charge of +2. By these runs that charge is never stable, and in a larger cell the defect may not keep it.", "The chemical potentials rest on energies at 0 K in r²SCAN+rVV10, by our DFT code, of the elements, the host and any competing phases, each relaxed within its symmetry and searched for lower magnetic states in small cells. Those phases were picked from lists of known and predicted crystals by earlier calculations and learned potentials' estimates, so one may have been missed. Unmeasured cells that seem to be only the host with a little of the guest weren't counted."], "on HSE06": ["Our DFT code then relaxed the perfect cell and four of the defect's structures in HSE06, on the same lattice but without dispersion forces. The perfect cell's atoms moved by up to 0.03 Å, which gained 0.03 eV, and the defect's structures were given the same moves beforehand. The valence-band top and the gap of 0.86 eV are HSE06's by our DFT code for the crystal's own cell, whose atoms were relaxed likewise, but on a k-mesh and with its symmetry kept. That widened the gap by 0.02 eV.", "At each structure's end our DFT code searched for a lower electronic state, with the net spin free. The atoms were held in that search, so it can miss a state that is lower only once they have moved. For the states that count it found none more than 0.03 eV lower.", "With r²SCAN+rVV10, VASP also relaxed the states that are stable or nearly so in a larger supercell, of 95 atoms whose images lie 15.2 Å apart, and corrected them likewise. That changed their energies by −0.11 eV at 0 and −0.11 eV at −1. In that cell they and the perfect crystal were last relaxed with four k-points in place of one, which by itself changed their energies by up to 0.08 eV. HSE06 wasn't run in that cell, and its energies at those charges are given the same changes. Any other charge takes the change of the nearest one that was repeated.", "The defect is neutral at every Fermi level, with no level found in the gap. No positive state was found to be stable in the gap (though the crossing (+2/0) lies only 0.35 eV inside the valence band). No negative state was found to be stable in the gap (though the crossing (0/−1) lies only 0.29 eV inside the conduction band).", "Counting from the valence-band top, the study from r²SCAN+rVV10's energies, in HSE06's gap of 0.84 eV on r²SCAN's structure, has no level in the gap.", "At a charge of 0, it has 6 Te at 2.57 to 3.44 Å, where Bi had 6 Te at 3.05 to 3.25 Å, and lies 0.3 Å off the site.", "At a charge of −2 it can rearrange, but the best such structure that was found misses being stable by 0.45 eV where it comes nearest: it has 3 Te at 2.50 to 3.02 Å, where Bi had 6 Te at 3.05 to 3.25 Å (of which 3 Te are now 3.49 to 3.53 Å away), and lies 0.4 Å off the site.", "The defect's own relaxation in HSE06 gained 0.04 eV at +2, 0.02 eV at 0, 0.02 eV at −1 and 0.05 eV at −2."], "on DD-RSH-CAM": ["Our DFT code then relaxed the perfect cell and four of the defect's structures in DD-RSH-CAM, on the same lattice but without dispersion forces. The perfect cell's atoms hardly moved. The valence-band top and the gap of 0.70 eV are DD-RSH-CAM's by our DFT code for the crystal's own cell, whose atoms were relaxed likewise, but on a k-mesh and with its symmetry kept. That hardly changed the gap. DD-RSH-CAM's share of exact exchange falls from 100% at short range to 4% at long range, which is the inverse of the crystal's electronic permittivity, and is half way between at 0.4 Å.", "At each structure's end our DFT code searched for a lower electronic state, with the net spin free. The atoms were held in that search, so it can miss a state that is lower only once they have moved. For the states that count it found none more than 0.03 eV lower.", "With r²SCAN+rVV10, VASP also relaxed the states that are stable or nearly so in a larger supercell, of 95 atoms whose images lie 15.2 Å apart, and corrected them likewise. That changed their energies by −0.11 eV at 0 and −0.11 eV at −1. In that cell they and the perfect crystal were last relaxed with four k-points in place of one, which by itself changed their energies by up to 0.08 eV. DD-RSH-CAM wasn't run in that cell, and its energies at those charges are given the same changes. Any other charge takes the change of the nearest one that was repeated.", "The defect is neutral at every Fermi level, with no level found in the gap. No positive state was found to be stable in the gap (though the crossing (+2/0) lies only 0.47 eV inside the valence band). No negative state was found to be stable in the gap (though the crossing (0/−1) lies only 0.31 eV inside the conduction band).", "Counting from the valence-band top, the study from r²SCAN+rVV10's energies, in HSE06's gap of 0.8 eV, has no level in the gap.", "At a charge of 0, it has 6 Te at 2.57 to 3.45 Å, where Bi had 6 Te at 3.06 to 3.26 Å, and lies 0.3 Å off the site.", "At a charge of −2 it can rearrange, but the best such structure that was found misses being stable by 0.50 eV where it comes nearest: it has 3 Te at 2.52 to 3.01 Å, where Bi had 6 Te at 3.06 to 3.26 Å (of which 3 Te are now 3.46 Å away), and lies 0.3 Å off the site.", "The defect's own relaxation in DD-RSH-CAM gained 0.02 eV at +2, 0.01 eV at 0, 0.01 eV at −1 and 0.02 eV at −2."]}, "run_times": ["HSE06 single point, with a search for lower states, in our DFT code (50 atoms): 195 s on 8 vCPUs (AMD EPYC).", "HSE06 relaxation, with a search for lower states, in our DFT code (50 atoms): 16 s on one H200.", "HSE06 band edges of the host in our DFT code, 2 runs (5 atoms): 8 to 13 s each on 16 vCPUs (AMD EPYC, Intel Xeon).", "HSE06 relaxation of the host's own cell in our DFT code (5 atoms): 56 s on 8 vCPUs (Intel Xeon).", "HSE06 relaxation, with a search for lower states, in our DFT code, 4 runs (50 atoms): 259 to 1,097 s each on 8 vCPUs (AMD EPYC, Intel Xeon).", "DD-RSH-CAM single point, with a search for lower states, in our DFT code (50 atoms): 228 s on 8 vCPUs (AMD EPYC).", "DD-RSH-CAM relaxation, with a search for lower states, in our DFT code, 5 runs (50 atoms): 136 to 610 s each on 8 vCPUs (AMD EPYC, Intel Xeon).", "DD-RSH-CAM band edges of the host in our DFT code (5 atoms): 8 s on 16 vCPUs (AMD EPYC).", "DD-RSH-CAM relaxation of the host's own cell in our DFT code (5 atoms): 15 s on 8 vCPUs (AMD EPYC).", "HSE06 single point of a reference in our DFT code, 2 runs (2 to 4 atoms): 9 to 16 s each on 8 vCPUs (AMD EPYC).", "r²SCAN+rVV10 single point, with a search for lower states, in our DFT code, 2 runs (50 atoms): 40 to 41 s each on 8 vCPUs (AMD EPYC).", "r²SCAN+rVV10 single point of a reference in our DFT code, 2 runs (2 to 4 atoms): 6 s each on 8 vCPUs (Intel Xeon)."]}